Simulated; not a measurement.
{"formula": "CsAuBr2Cl", "space_group": "I4/mmm", "property": "relaxed structure and formation energy", "method": {"name": "r²SCAN+rVV10", "program": "dft"}, "notes": ["A learned potential took the relaxation's first steps, and DFT finished it. No distortion of lower symmetry was looked for, except any that an order of spins or orbitals brings, so the crystal may be unstable against one.", "The values with spin–orbit coupling rest on a further run, with no atom moved. All the others leave it out.", "The hull is built from a list of measured and predicted phases of these elements, in the same method. Most of those were relaxed by a learned potential and then loosely by DFT, which in a few left the potential's cell as it was.", "In our tests the cohesive energies of 22 transition metals missed by 0.4 eV per atom on average, and a compound carries its elements' errors in proportion.", "A label such as Au1 counts that element's sites, in the structure's order.", "The formation energy is relative to bcc Cs, fcc Au, solid Br₂ and Cl₂ molecules.", "Our list of phases has no other structure of this formula, so none was compared."], "caution": "Some of these results are doubtful; see the notes after them.", "structure": {"cell": {"a": 7.651, "c": 10.895}, "sites": [["Cs", "4d", 0, 0.5, 0.25], ["Au", "2a", 0, 0, 0], ["Au", "2b", 0, 0, 0.5], ["Br", "8h", 0.23, 0.23, 0], ["Cl", "4e", 0, 0, 0.2873]], "relaxed_in": "r²SCAN+rVV10", "before_relaxation": {"source": "a calculated one, made by putting other elements into a structure from the Materials Project or the Crystallography Open Database and relaxing it with the learned potential PET-OMat", "space_group": "I4/mmm", "cell": {"a": 7.891, "c": 11.608}, "sites": [["Cs", "4d", 0, 0.5, 0.25], ["Au", "2a", 0, 0, 0], ["Au", "2b", 0, 0, 0.5], ["Br", "8h", 0.2235, 0.2235, 0], ["Cl", "4e", 0, 0, 0.3009]]}}, "values": {"formation_energy_eV_per_atom": -1.128, "energy_above_hull_meV_per_atom": 0, "cohesive_energy_eV_per_atom": 2.9, "band_gap_eV": 0.43, "gap_is_direct": false, "least_direct_gap_eV": 0.47, "density_g_per_cm3": 5.47, "volume_Å3_per_atom": 31.89, "magnetic_order": "none", "formation_energy_with_spin_orbit_eV_per_atom": -1.124, "band_gap_with_spin_orbit_eV": 0.4, "least_direct_gap_with_spin_orbit_eV": 0.44, "dimensions_of_bonding": 3, "is_polar": false, "nearest_neighbours_Å": {"Au–Cl": 2.32, "Au–Br": 2.49, "Cs–Br": 3.84}, "neighbours": {"Cs": "8 Br at 3.84 Å and 4 Cl at 3.85 Å [CsBr₈Cl₄ cuboctahedron]", "Au1": "4 Br at 2.49 Å and 2 Cl at 3.13 Å [AuBr₄ square]", "Au2": "2 Cl at 2.32 Å (180° apart) and 4 Br at 2.92 Å", "Br": "2 Au at 2.49 and 2.92 Å (180° apart) and 4 Cs at 3.84 Å", "Cl": "2 Au at 2.32 and 3.13 Å (180° apart) and 4 Cs at 3.85 Å"}, "lowest_mixture_of_other_formulas": [{"formula": "CsAuBr3", "space_group": "I4/mmm", "share_of_atoms": 0.667, "formation_energy_eV_per_atom": -1.028, "structure_is_from": "the Materials Project"}, {"formula": "CsAuCl3", "space_group": "I4/mmm", "share_of_atoms": 0.333, "formation_energy_eV_per_atom": -1.32, "structure_is_from": "the Materials Project"}], "energy_above_that_mixture_meV_per_atom": -3}, "notes_on_the_results": {"notes": ["With a gap as narrow as this crystal's, r²SCAN+rVV10 can put the wrong valley lowest, as it does in Ge.", "Through its 4 Br and 2 Cl, each Au shares corners with 6 Au (Au–Br/Cl–Au 180°). That count leaves out Cs.", "The relaxed crystal is itself among the listed phases, one from OQMD.", "No moments survive from a start with parallel spins.", "The band gap is indirect, from a point near k = (0.42, 0, 0.02) to a point near k = (0.49, 0, 0.08). At their nearest, the two edges' k-points lie 0.07 Å⁻¹ apart. The least direct gap lies at a point near k = (0.46, 0, 0.03). Here k is in the reciprocal axes of the conventional cell.", "In r²SCAN+rVV10, a gap as narrow as this crystal's is often half the real one, or less."], "on_the_method": {"known_error": "On compounds with a large volume per atom in our tests, it missed measured formation enthalpies by 0.06 eV per atom and volumes by 1.7% on average. Its competing phases and elements may have used any of our builds. Put on one zero, their energies agreed within 0.13 meV per atom in nine of ten, but about one magnetic run in fifty ended in another state."}}, "run_times": {"relaxation_and_ground_state": ["The learned potential PET-MAD, first guess at the structure, which DFT may not use (10 atoms): 19 s on 4 vCPUs (AMD EPYC).", "r²SCAN+rVV10 single point, 4 runs (10 atoms): from 7 s (75 k-points) to 16 s (128 k-points) on 4 vCPUs, summing to 48 s.", "r²SCAN+rVV10 relaxation (10 atoms, 75 k-points, 6 steps): 9 s on 16 vCPUs (AMD EPYC).", "r²SCAN+rVV10 single point with band energies, 2 runs (10 atoms, 75 k-points): 8 s (bands at 60 k-points) and 10 s (bands at 44 k-points) on 16 vCPUs (AMD EPYC).", "r²SCAN+rVV10 single point with band energies, 2 runs (10 atoms, 75 k-points): 19 s (bands at 22 k-points) and 20 s (bands at 33 k-points) on 4 vCPUs (Intel Xeon).", "r²SCAN+rVV10+SOC single point with band energies (10 atoms, 75 k-points, bands at 11 k-points): 11 s on 16 vCPUs (AMD EPYC).", "Together these used 17 vCPU-minutes."]}}